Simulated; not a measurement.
{"formula": "Ba3P6O6N8", "space_group": "P-3", "property": "point defect", "of": {"defect": "N on O's site"}, "method": {"name": "r²SCAN supercell at one k-point, searched from several starting structures in PBEsol, relaxed in VASP, given its energies by single points in our DFT code, corrected for its size, and set against HSE06's band edges", "program": "VASP 6.6.1 for the supercells' structures, with our DFT code for their energies, our DFT code for the band edges and the permittivity, and pydefect 0.10.1 for the correction", "known_error": "This sort of defect wasn't checked systematically, but donors' levels deeper than 0.1 eV were 0.4 eV from measured ones on average, and anion vacancies' 0.6 eV; formation energies were 0.5 eV off for Schottky and Frenkel pairs, nearly all in halides, and a like calculation of neutral oxygen vacancies was 0.8 eV off. All those tests but the oxygen vacancies' had VASP's energies for the supercells, and not our DFT code's. The cells weren't relaxed again in our DFT code, which would usually change the energies only slightly. A capture's relaxation and emission peak are more sensitive to that."}, "notes": ["Charges from +1 to −1 were calculated, in a supercell of 69 atoms whose images lie 9.8 Å apart. There, at one mean-value k-point, away from Γ, VASP relaxed ten defect structures with PBEsol, and then, with r²SCAN, the best at each charge that the defect held. A relaxation stops, often at its first step in the second functional, once it is predicted to gain under 4 meV more in the first or 8 meV in the second, and that gain is counted. One that runs out of steps may have up to 50 meV left. The size correction (after Kumagai and Oba) uses a static permittivity of 9.9 to 11.0 by axis.", "The remaining notes are on the crystal's structure and ground state.", "The gap in r²SCAN is typically 20 to 30% too narrow, by our tests."], "caution": "Some of these results are doubtful; see the notes after them.", "structure": {"cell": {"a": 7.419, "c": 6.333}, "sites": [["Ba", "1a", 0, 0, 0], ["Ba", "2d", "1/3", "2/3", 0.1146], ["P", "6g", 0.1763, 0.4002, 0.6027], ["O", "6g", 0.0772, 0.3679, 0.8211], ["N", "2d", "1/3", "2/3", 0.5724], ["N", "6g", 0.0229, 0.3283, 0.4019]], "relaxed_in": "r²SCAN", "starting_structure": "a measured one from the Crystallography Open Database"}, "values": {"host_band_gap_eV": 6.03, "stable_charges": null, "transition_levels": [{"charges": "+1/0", "above_valence_band_eV": null, "below_conduction_band_eV": null}, {"charges": "0/-1", "above_valence_band_eV": null, "below_conduction_band_eV": null}], "formation_energy_with_fermi_level_at_valence_band_top_eV": {"+1": null, "0": 2.46, "-1": 3.82}, "formation_energy_with_fermi_level_in_mid_gap_eV": 0.81, "growth_for_these_energies": {"chemical_potentials_from_elements_at_0_K_eV": {"N": -0.99, "O": -3.84}, "in_equilibrium_with": ["solid Ba₃P₁₄ from the Materials Project", "solid BaP₁₀ from the Materials Project", "solid Ba₃(PO₄)₂ from the Materials Project"]}, "unpaired_electrons": {"+1": null, "0": 1, "-1": 0}, "capture_of_a_carrier": {"charge_before": 0, "captures": "electron", "zero_phonon_line_eV": 4.66, "relaxation_energy_eV": null, "mean_phonon_energy_meV": null, "huang_rhys_factor": null, "classical_barrier_to_nonradiative_capture_eV": null, "emission_peak_if_radiative_eV": null, "emission_width_at_300_K_eV": null}}, "ground_state": {"method": "r²SCAN", "program": "our DFT code", "energy_above_hull_meV_per_atom": 0, "magnetic_order": "none"}, "notes_on_the_results": {"notes": ["Aligned by the mean electrostatic potential, HSE06's valence-band top lies 0.64 eV below r²SCAN's, and its conduction-band bottom 0.28 eV above r²SCAN's, whose gap is 5.11 eV with the supercell's settings. Unless it is said below, a deep level stays put while those edges move, so its depth changes by that edge's shift.", "The formation energies and levels are from single points in our DFT code with r²SCAN, at the same k-point, on the structures that VASP relaxed: the perfect cell's and the defect's at charges of +1, 0 and −1. The elements' energies are our DFT code's too, as the chemical potentials are. The structures, the spins, the orbitals that decide which states count and the relaxation that follows a capture are VASP's. So are r²SCAN's own gap and band edges above, and the energy by which the perfect crystal traps a carrier, which therefore compares only roughly with the energies here.", "At a charge of −1, it has 1 P at 1.54 Å, where O had 1 P at 1.53 Å. At a charge of 0, with one unpaired electron and 76% of the atoms' spin on one N, it has 1 P at 1.61 Å, where O had 1 P at 1.53 Å. At a charge of +1, with two unpaired electrons and 57% of the atoms' spin on one N, it has 1 P at 1.64 Å, where O had 1 P at 1.53 Å.", "By these energies the crystal can't form from N₂ and O₂ at 1000 K and 1 bar (−1.03 eV for N and −1.10 eV for O), so the growth that needs the least of those gases is taken, whether or not it is the best.", "At a charge of 0 the defect can capture an electron from the conduction-band bottom, which frees 4.66 eV. The energy that the atoms then give to phonons is too sensitive to the small forces that were left on the initial structure, so it isn't given, and nor is what follows from it. Any error in HSE06's gap passes into these energies. The electron is taken from its band's edge, though by this method it first traps itself in this crystal, by 1.42 eV, which would lower the zero-phonon line by as much.", "With the Fermi level less than 2.20 eV below the conduction-band bottom its energy is below zero, so it would form until it had pushed the Fermi level back.", "By this method, the last hole at a charge of +1 is bound hardly more deeply, if at all, than one that traps itself in the perfect crystal, which gains 0.23 eV with its self-interaction avoided. So it may belong or pass to the host, and that charge may not be stable. Each charge's spin was chosen at a k-point that splits degenerate levels, and in PBEsol unless another came close there, so a higher one may be the true one. Only the nearest neighbours are listed, so longer bonds may be left out. HSE06 often makes so wide a gap too narrow, by a few tenths of an eV or, in the widest, by over 2 eV, so levels may lie further from one edge or both than is given, and one just inside the true gap may be missed. The edges' error also passes into the formation energies of charged states, and of those with a shallow or localised carrier.", "With two or more holes, this defect may have a lower structure than the search found, since the atoms around it can then bond or move in more ways than were tried. So the values that this is likeliest to change aren't given, and the others are for the structures that were found."]}, "run_times": {"this_property": ["Our DFT code, r²SCAN single point (23 atoms, 36 k-points): 11 s on 4 vCPUs (AMD EPYC).", "Our DFT code, HSE06 single point with band energies (23 atoms, 18 k-points, bands at 2 k-points): 61 s on 16 vCPUs (AMD EPYC).", "Our DFT code, r²SCAN single point with band energies (23 atoms, 80 k-points, bands at 4 k-points): 15 s on 4 vCPUs (AMD EPYC).", "Our DFT code, r²SCAN DFPT Γ-point phonons, permittivity and Born charges with their ground state (23 atoms, 36 k-points, further k-points of its own for the field's response): 33 s on 16 vCPUs (AMD EPYC).", "pydefect, finite-size charge corrections, 11 runs: 2 to 3 s each on 4 vCPUs (AMD EPYC), summing to 30 s.", "Our DFT code, r²SCAN single point, 4 runs (69 atoms, 1 k-point): from 36 s to 2.0 min (spin-polarised) on 4 vCPUs (Intel Xeon), summing to 4.7 min.", "Its runs, timed or not, include those on the perfect crystal, and any on an element, but not those behind its hull of competing phases."]}}